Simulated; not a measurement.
{"formula": "GaP", "space_group": "F-43m", "property": "a dopant's or impurity's charge states, levels and formation energy", "of": {"defect": "interstitial Co"}, "series": ["Guests between the atoms in GaP (F-43m)", "Co between the atoms in different crystals"], "results": {"r²SCAN": {"method": {"name": "r²SCAN supercell at one k-point, searched from several starting structures in PBEsol, corrected for its size, and set against HSE06's band edges, with the energies of the states that are stable or nearly so from a larger supercell of 128 atoms", "program": "VASP 6.6.1 for the supercells and the alignment of the band edges, and our DFT code for the host's permittivities, gap in HSE06 and competing phases, with our own scripts for the search, the relaxations and the size correction", "known_error": "As it's run here, against 10 measured levels of interstitials (all in Si or Ge), this method was 0.08 eV off on average, or 7% of the gap (18% at worst), where guessing mid-gap is 27% off. Any that it didn't find in the gap (2) count as at its edge. That passed our mark. The tests of the method as it's run here weren't blind: the calculation, and our rules for which values count, were refined after results on those cases had been seen, though nothing was fitted to them. Formation energies were checked only for 8 interstitial 3d metals in Si, and were 0.43 eV (16%) from measured ones on average, and mostly too low.", "formation_energies": "They are VASP's, all lowered by 0.03 eV, which is our DFT code's difference from it on single points at a charge of +1, each with its own elements. That is because VASP's PAW files here are lighter."}, "values": {"host_band_gap_in_HSE06_eV": 2.26, "stable_charges": [1, 0, -1], "transition_levels": [{"charges": "+1/0", "above_valence_band_eV": 1.39, "below_conduction_band_eV": 0.87}, {"charges": "0/-1", "above_valence_band_eV": 1.68, "below_conduction_band_eV": 0.58}], "formation_energy_with_fermi_level_at_valence_band_top_eV": {"+3": 2.23, "+2": 1.61, "+1": 1.28, "0": 2.67, "-1": 4.35}, "formation_energy_with_fermi_level_in_mid_gap_eV": 2.41, "growth_for_these_energies": {"favours_the_defect": "most", "chemical_potentials_from_elements_at_0_K_eV": {"Co": -0.28}, "in_equilibrium_with": ["solid CoGa₂ (structure by analogy)", "solid Co₂P (structure by analogy)"]}, "unpaired_electrons": {"+1": 2, "0": 1, "-1": 0}, "capture_of_a_carrier": {"charge_before": 0, "captures": "hole", "zero_phonon_line_eV": 1.39, "relaxation_energy_eV": 0.39, "mean_phonon_energy_meV": null, "huang_rhys_factor": null, "classical_barrier_to_nonradiative_capture_eV": null, "emission_peak_if_radiative_eV": 1.01, "emission_width_at_300_K_eV": 0.34}}, "bader_charges": {"method": "Bader's partition of r²SCAN's density in our DFT code, on VASP's structures and spins, in units of e. They are usually much smaller than formal charges.", "by_the_cell's_charge": {"+1": {"guest": 0.47, "nearest_neighbours": [{"element": "Ga", "count": 4, "mean_charge": 0.87, "in_the_perfect_crystal": 0.92}, {"element": "P", "count": 6, "mean_charge": -0.93, "in_the_perfect_crystal": -0.92}]}, "0": {"guest": 0.14, "nearest_neighbours": [{"element": "Ga", "count": 3, "mean_charge": 0.88, "in_the_perfect_crystal": 0.92}, {"element": "P", "count": 3, "mean_charge": -0.95, "in_the_perfect_crystal": -0.92}]}, "−1": {"guest": -0.03, "nearest_neighbours": [{"element": "Ga", "count": 3, "mean_charge": 0.85, "in_the_perfect_crystal": 0.92}, {"element": "P", "count": 3, "mean_charge": -0.96, "in_the_perfect_crystal": -0.92}]}}}, "second_code": {"method": "Our DFT code repeated the stable states in r²SCAN as single points on VASP's structures and spins, with its own PAW files and its own energies of the elements. It then searched each for a lower electronic state, with the spin free and the atoms held. The structures, the band edges, any change in a larger supercell and any hydrogen-like estimate are taken from the first calculation, so those aren't checked.", "levels_above_valence_band": {"(+1/0)": {"VASP_eV": 1.39, "dft_eV": 1.42, "difference_as_percent_of_the_gap": 1.3}, "(0/−1)": {"VASP_eV": 1.68, "dft_eV": 1.7, "difference_as_percent_of_the_gap": 1.2}}, "formation_energy_from_the_elements_in_mid_gap": {"VASP_eV": 2.17, "dft_eV": 2.13, "difference_as_percent": -1.5}, "search_by_charge": {"+1": "It found no state more than 0.05 eV lower.", "0": "It found no state more than 0.05 eV lower.", "−1": "It found no state more than 0.05 eV lower."}}, "g0w0": {"method": "Our DFT code ran G₀W₀ from r²SCAN, without spin–orbit coupling, on the host's own cell, with a k-mesh of 4×4×4, and on the defect's closed shells, with the supercell's 54 sites and one k-point. A closed shell's quasiparticle gives the level with the atoms held, and our own code corrects that for the cell's size, taking its charge as a point. VASP's energy of the relaxation that follows is added where an electron leaves, and subtracted where one arrives. A level that takes several electrons at once is the mean of its steps. These levels weren't converged in the cell's size or checked against measurements, and a d or f level can depend strongly on the functional from which G₀W₀ starts.", "host's_gap_eV": 2.4, "levels": {"(0/−1)": {"r²SCAN's_level_as_percent_of_HSE06's_gap": 74, "G₀W₀'s_level_above_its_valence_band_eV": 1.83, "as_percent_of_its_gap": 76, "steps": [{"from_charge": -1, "to_charge": 0, "G₀W₀'s_level_with_the_atoms_held_eV": 1.69, "r²SCAN's_relaxation_energy_eV": 0.16, "change_in_a_larger_supercell_eV": -0.02}]}}}}, "HSE06": {"method": {"name": "HSE06 supercell at one k-point, with the atoms relaxed from where r²SCAN left them after a search in PBEsol, and corrected for its size, with r²SCAN's changes of energy in a larger supercell of 128 atoms", "program": "Our DFT code, after the semilocal runs in VASP 6.6.1, with our own scripts for the search, the relaxations and the size correction", "known_error": "As it's run here, against 9 measured levels of interstitials (all in Si or Ge), this method was 0.13 eV off on average, or 12% of the gap (28% at worst), where guessing mid-gap is 26% off. Any that it didn't find in the gap (2) count as at its edge. That missed our pass mark, since it lacked over a fifth of the levels. It gave no value for 1 more. The tests of the method as it's run here weren't blind: the calculation, and our rules for which values count, were refined after results on those cases had been seen, though nothing was fitted to them."}, "values": {"host_band_gap_eV": 2.26, "stable_charges": [1, 0, -1], "transition_levels": [{"charges": "+1/0", "above_valence_band_eV": 1.85, "below_conduction_band_eV": 0.41}, {"charges": "0/-1", "above_valence_band_eV": 2.23, "below_conduction_band_eV": 0.03}], "capture_of_a_carrier": {"charge_before": 0, "captures": "hole", "zero_phonon_line_eV": 1.85, "relaxation_energy_eV": 0.54, "mean_phonon_energy_meV": null, "huang_rhys_factor": null, "classical_barrier_to_nonradiative_capture_eV": null, "emission_peak_if_radiative_eV": 1.31, "emission_width_at_300_K_eV": 0.4}}}, "DD-RSH-CAM": {"method": {"name": "DD-RSH-CAM supercell at one k-point, with the atoms relaxed from where r²SCAN left them after a search in PBEsol, and also from where the other hybrid did, and corrected for its size, with r²SCAN's changes of energy in a larger supercell of 128 atoms", "program": "Our DFT code, after the semilocal runs in VASP 6.6.1, with our own scripts for the search, the relaxations and the size correction", "known_error": "As it's run here, against 9 measured levels of interstitials (all in Si or Ge), this method was 0.23 eV off on average, or 20% of the gap (54% at worst), and mostly too high, where guessing mid-gap is 26% off. Any that it didn't find in the gap (2) count as at its edge. That missed our pass mark, since it lacked over a fifth of the levels. It gave no value for 1 more. The tests of the method as it's run here weren't blind: the calculation, and our rules for which values count, were refined after results on those cases had been seen, though nothing was fitted to them."}, "values": {"host_band_gap_eV": 2.31, "stable_charges": [2, 1, 0], "further_charges_may_be_stable": true, "transition_levels": [{"charges": "+2/+1", "above_valence_band_eV": 0.5, "below_conduction_band_eV": 1.81}, {"charges": "+1/0", "above_valence_band_eV": null, "below_conduction_band_eV": null}], "capture_of_a_carrier": {"charge_before": 2, "captures": "electron", "zero_phonon_line_eV": 1.81, "relaxation_energy_eV": 0.31, "mean_phonon_energy_meV": null, "huang_rhys_factor": null, "classical_barrier_to_nonradiative_capture_eV": null, "emission_peak_if_radiative_eV": 1.5, "emission_width_at_300_K_eV": 0.3}}}}, "agreement": "The functionals r²SCAN, HSE06 and DD-RSH-CAM agree that this defect can turn positive (a donor level), but not on whether it can also turn negative (an acceptor level): in r²SCAN and HSE06 it is stable at a charge of +1, 0 and −1; in DD-RSH-CAM at +2, +1 and 0. A level counts here however deep it is, and needn't dope the crystal. Further charges may be stable in DD-RSH-CAM. Of the levels that can be compared, (0/−1) differs most: r²SCAN and HSE06 put it 74% and 99% of the way up their gaps, and differ by 25% of the gap. Levels that aren't settled in DD-RSH-CAM are left out of this comparison, and may differ more. These results aren't independent: the hybrids start from r²SCAN's structures and spins, or from each other's, and try no other charge, and r²SCAN takes HSE06's band edges.", "formation_energy_from_the_elements_in_mid_gap": {"about": "The guest comes from its element at 0 K, and any atom that it replaces returns to its own, so no compound limits their chemical potentials. The Fermi level is in the middle of HSE06's gap, and each method has its own lowest charge there. The elements have r²SCAN's structures and magnetic orders in each method, but for weak moments and moves worth under 0.05 eV, and any change that r²SCAN found in a larger supercell is added in each. Unless it's noted otherwise, the r²SCAN and rev-vdW-DF2 values are VASP's, shifted by our DFT code's difference from it on single points in r²SCAN. The HSE06 value comes from the same code and supercells as its levels, with no dispersion forces. The rev-vdW-DF2 value comes from single points in VASP on r²SCAN's structures and spins, at each charge within 0.5 eV of the lowest in r²SCAN. HSE06's and rev-vdW-DF2's formation energies haven't been checked against measurements. The charge in mid-gap is +1 in r²SCAN, +1 in HSE06, 0 in rev-vdW-DF2. HSE06's value rests on elemental Co, and a hybrid is poorly suited to a magnetic metal.", "r²SCAN": {"program": "VASP, shifted towards our DFT code", "charge": 1, "energy_eV": 2.13}, "HSE06": {"program": "our DFT code", "charge": 1, "energy_eV": 1.43, "by_charge_with_fermi_level_at_valence_band_top_eV": {"+1": 0.3, "0": 2.15, "−1": 4.38}}, "rev-vdW-DF2": {"program": "VASP, shifted towards our DFT code", "charge": 0, "energy_eV": 2.3}, "agreement": {"on_the_sign": "they agree", "spread_eV": 0.87, "spread_as_percent_of_the_mean_size": 45}}, "explaining_quantities": {"about": "These are for the first supercell, and the charges that came out stable, except those whose energy is only an estimate. Each functional relaxes from the last one's structure, and stops once it's predicted to gain under 8 meV more (16 in r²SCAN, after its first step), so distances may be a few hundredths of an Å off its own minimum, or still the last one's. One k-point can split bonds that should be equal, by as much as 6% for a soft centre in a narrow gap, and so a splitting of that size doesn't show a real distortion. A guest's move off its site may be false too. Orbitals are Kohn–Sham ones at the supercell's one k-point, which misses the band edges, and count from that functional's own valence-band top with no correction for the cell's charge, so they aren't transition levels. The nearest atoms needn't all be bonded.", "host_band_edges_on_r²SCAN's_structure_with_the_mean_potentials_aligned": {"r²SCAN": {"valence_band_top_eV": 0.0, "conduction_band_bottom_eV": 1.85}, "HSE06": {"valence_band_top_eV": -0.25, "conduction_band_bottom_eV": 2.01}}, "host_static_permittivity_in_r²SCAN_principal_values": [11.4, 11.4, 11.4], "r²SCAN": {"moments_and_shares": "within VASP's atomic spheres", "by_charge": {"+1": {"nearest_atoms_Å": {"Ga": [2.46, 2.47, 2.48, 2.49], "P": [2.69, 2.7, 2.72, 2.72, 2.73, 2.76]}, "largest_move_of_a_host_atom_Å": 0.12, "the_cell's_moment_μB": 2, "moment_on_the_guest_μB": 1.79, "highest_filled_orbital": {"eV": -0.13, "percent_on_the_guest": 3}, "lowest_empty_orbital": {"eV": 1.83, "percent_on_the_guest": 77}}, "0": {"nearest_atoms_Å": {"P": [2.22, 2.23, 2.33], "Ga": [2.45, 2.45, 2.48]}, "largest_move_of_a_host_atom_Å": 0.1, "the_cell's_moment_μB": 1, "moment_on_the_guest_μB": 0.99, "highest_filled_orbital": {"eV": 0.87, "percent_on_the_guest": 84}, "lowest_empty_orbital": {"eV": 1.59, "percent_on_the_guest": 76}}, "-1": {"no_atom_moved_in_this_functional": true, "nearest_atoms_Å": {"P": [2.21, 2.22, 2.28], "Ga": [2.4, 2.45, 2.47]}, "largest_move_of_a_host_atom_Å": 0.05, "the_cell's_moment_μB": 0, "highest_filled_orbital": {"eV": 1.02, "percent_on_the_guest": 73}, "lowest_empty_orbital": {"eV": 2.23, "percent_on_the_guest": 14}}}}, "HSE06": {"moments_and_shares": "Hirshfeld's and Voronoi's, in our DFT code", "by_charge": {"+1": {"nearest_atoms_Å": {"Ga": [2.48, 2.49, 2.5, 2.51], "P": [2.68, 2.7, 2.71, 2.71, 2.72, 2.74]}, "largest_move_of_a_host_atom_Å": 0.14, "the_cell's_moment_μB": 2, "moment_on_the_guest_μB": 1.83, "highest_filled_orbital": {"eV": -0.21, "percent_on_the_guest": 1}, "lowest_empty_orbital": {"eV": 2.46, "percent_on_the_guest": 11}}, "0": {"nearest_atoms_Å": {"P": [2.23, 2.24, 2.34], "Ga": [2.45, 2.45, 2.47]}, "largest_move_of_a_host_atom_Å": 0.1, "the_cell's_moment_μB": 1, "moment_on_the_guest_μB": 1.06, "highest_filled_orbital": {"eV": 0.62, "percent_on_the_guest": 55}, "lowest_empty_orbital": {"eV": 2.58, "percent_on_the_guest": 9}}, "-1": {"nearest_atoms_Å": {"P": [2.21, 2.22, 2.28], "Ga": [2.4, 2.44, 2.45]}, "largest_move_of_a_host_atom_Å": 0.04, "the_cell's_moment_μB": 0, "highest_filled_orbital": {"eV": 0.93, "percent_on_the_guest": 47}, "lowest_empty_orbital": {"eV": 2.67, "percent_on_the_guest": 6}}}}, "DD-RSH-CAM": {"moments_and_shares": "Hirshfeld's and Voronoi's, in our DFT code", "by_charge": {"+2": {"nearest_atoms_Å": {"P": [2.39, 2.4, 2.41, 2.43], "Ga": [2.82, 2.83, 2.83, 2.85, 2.86, 2.86]}, "largest_move_of_a_host_atom_Å": 0.12, "the_cell's_moment_μB": 3, "moment_on_the_guest_μB": 2.67, "highest_filled_orbital": {"eV": -0.25, "percent_on_the_guest": 0}, "lowest_empty_orbital": {"eV": 2.21, "percent_on_the_guest": 32}}, "+1": {"nearest_atoms_Å": {"Ga": [2.49, 2.5, 2.5, 2.51], "P": [2.69, 2.71, 2.72, 2.72, 2.73, 2.75]}, "largest_move_of_a_host_atom_Å": 0.15, "the_cell's_moment_μB": 2, "moment_on_the_guest_μB": 1.94, "highest_filled_orbital": {"eV": -0.21, "percent_on_the_guest": 1}, "lowest_empty_orbital": {"eV": 2.56, "percent_on_the_guest": 10}}}}}, "structure": {"host": {"relaxed_in": "r²SCAN", "relaxed_by": "our DFT code", "cell": {"a": 5.452}, "sites": [["Ga", "4a", 0, 0, 0], ["P", "4c", 0.25, 0.25, 0.25]], "starting_structure": "a measured one from the Crystallography Open Database"}, "defect_in_r²SCAN": {"supercell_vectors_Å": [[-8.178, 0.0, 8.178], [0.0, 8.178, 8.178], [-8.178, 8.178, 0.0]], "the_16_nearest_atoms_from_the_guest_by_charge_Å": {"+1": [["Ga", -1.42, 1.41, -1.43], ["Ga", 1.44, 1.41, 1.43], ["Ga", -1.41, -1.46, 1.43], ["Ga", 1.43, -1.46, -1.42], ["P", 0.01, 2.69, 0.0], ["P", -2.7, -0.03, 0.0], ["P", 0.01, -0.03, 2.72], ["P", 0.01, -0.03, -2.72], ["P", 2.73, -0.03, 0.0], ["P", 0.01, -2.76, 0.0], ["Ga", -1.36, 4.06, 1.37], ["Ga", -4.07, 1.35, 1.37], ["Ga", 1.39, 4.06, -1.38], ["Ga", -1.36, 1.35, 4.09], ["Ga", -4.08, -1.4, -1.37], ["Ga", 1.39, 1.35, -4.09]], "0": [["P", 0.96, -0.97, 1.75], ["P", -1.76, -0.98, -0.96], ["P", 1.01, 1.84, -1.01], ["Ga", -0.33, 0.4, -2.4], ["Ga", 2.4, 0.41, 0.32], ["Ga", -0.36, -2.43, 0.35], ["P", -1.72, 1.76, 1.72], ["Ga", -0.37, 0.4, 3.11], ["Ga", -3.12, 0.4, 0.37], ["Ga", -0.36, 3.16, 0.36], ["P", 3.73, -0.97, -1.02], ["P", 1.01, -0.97, -3.74], ["P", 1.01, -3.72, -1.02], ["Ga", 2.36, -2.33, -2.37], ["P", -1.74, -3.72, 1.74], ["P", 3.72, 1.76, 1.72]], "-1": [["P", 1.02, -0.95, 1.72], ["P", -1.73, -0.95, -1.03], ["P", 1.0, 1.77, -1.02], ["Ga", -0.31, -2.36, 0.3], ["Ga", 2.41, 0.35, 0.29], ["Ga", -0.31, 0.35, -2.42], ["P", -1.71, 1.76, 1.69], ["Ga", -0.34, 0.39, 3.05], ["Ga", -3.07, 0.39, 0.33], ["Ga", -0.34, 3.12, 0.32], ["P", 1.04, -3.72, -1.05], ["P", 3.77, -0.99, -1.06], ["P", 1.04, -0.98, -3.79], ["Ga", 2.39, -2.34, -2.41], ["P", -1.69, -3.69, 1.67], ["P", 3.74, 1.74, 1.67]]}}}, "notes": {"on all the methods": ["Charges from +3 to −1 were calculated, in a supercell of 54 atoms whose images lie 11.6 Å apart. There, at one mean-value k-point, away from Γ, VASP relaxed 87 defect structures with PBEsol, and then, with r²SCAN, the best at each charge that the defect held. A relaxation stops, often at its first step in the second functional, once it is predicted to gain under 4 meV more in the first or 8 meV in the second (16 after its first step), and that gain is counted. One that runs out of steps may have up to 50 meV left. The size correction (after Kumagai and Oba) uses a static permittivity of 11.4. Of the structures in PBEsol, 48 began from random places, at charges of +2, +1, 0 and −1, and two of these came to no usable end. Where PBEsol left other forms near the best there, the lowest few were relaxed in r²SCAN too. Last, ten in PBEsol began from the best structure of a nearby charge. That stage found no clearly lower state that is counted. Since the first supercell's size can decide between close structures, two more of them, at a charge of −1, were relaxed in r²SCAN in a larger one too. No clearly lower state came of that.", "Only its likeliest places and some random ones were calculated, so a lower one may have been missed.", "A guest that takes a host atom's site, and leaves that atom between the others, can count as this defect too, but the search often misses such forms. The values aren't compared with those of the two as separate defects, which may cost less.", "Only the nearest neighbours are listed, so longer bonds may be left out.", "Every value leaves out spin–orbit coupling, which in r²SCAN narrows the host's gap by 0.03 eV (1%).", "The host was relaxed with its symmetry kept. On a coarser k-mesh that both codes took, VASP's gap with the supercell's PAW files differs from our DFT code's in HSE06 by +0.000 eV (+0.0%), and in DD-RSH-CAM by +0.011 eV (+0.5%).", "DD-RSH-CAM's share of exact exchange comes from the electronic permittivity in r²SCAN, and wasn't made self-consistent. Fitted to the screening in the random-phase approximation on r²SCAN's bands, its inverse range is 1.25 Å⁻¹.", "The search can still miss a lower structure. In 91 settled defects of a random sample, twelve further random starting structures at each charge that they held lowered the least energy at some Fermi level by over 0.1 eV in 11, in r²SCAN's first supercell. The median of those falls was 0.4 eV (17% of the gap), and the largest 1.9 eV. Counting unstable charges too, 27 of 424 states fell by over 0.1 eV. This record's values include no such further random structures.", "To scale any error here, 0.1 eV is 4.4% of this crystal's gap in HSE06. The tests and other runs of ours that the methods' notes cite mostly used earlier builds of the programs."], "on r²SCAN": ["Aligned by the mean electrostatic potential, HSE06's valence-band top lies 0.25 eV below r²SCAN's, and its conduction-band bottom 0.16 eV above r²SCAN's, whose gap is 1.85 eV with the supercell's settings. Unless it is said below, a deep level stays put while those edges move, so its depth changes by that edge's shift.", "With r²SCAN, VASP also relaxed the states that are stable or nearly so in a larger supercell, of 128 atoms whose images lie 15.4 Å apart, and corrected them likewise. That changed their energies by −0.01 eV at +1, +0.06 eV at 0 and +0.04 eV at −1. The results include those changes, while the structures and the relaxation that follows a capture are the first cell's. Any other charge takes the change of the nearest one that was repeated. Counting from the valence-band top, the first cell alone gave (+1/0) at 1.32 eV; (0/−1) at 1.70 eV.", "At a charge of +1, with two unpaired electrons and 92% of the atoms' spin on one Co, it has 4 Ga at 2.46 to 2.49 Å and 6 P at 2.69 to 2.76 Å. At a charge of 0, with one unpaired electron and 89% of the atoms' spin on one Co, it has 3 P at 2.22 to 2.33 Å and 3 Ga at 2.45 to 2.48 Å. At a charge of −1, it has 3 P at 2.21 to 2.28 Å and 3 Ga at 2.40 to 2.47 Å.", "From its element at 0 K, whatever else that would form, it costs 0.28 eV less.", "At a charge of 0 the defect can capture a hole from the valence-band top, which frees 1.39 eV. The atoms then rearrange, by 13.1 amu^½ Å in mass-weighted distance, and give 0.39 eV to phonons, so the emission peaks at 1.01 eV. Of that relaxation, 0.06 eV is the correction for the cell's size, mostly for the ions' polarisation beyond it. The motion and its forces are only those within the cell. An atom moves by 1.5 Å or more, even to the nearest copy of the final structure. Any error in HSE06's gap passes into these energies. One pair of parabolas doesn't describe so long a move, so the phonons' energy, the Huang–Rhys factor and the barrier can't be trusted. This isn't the light of a transition within Co's own d or f shells, which wasn't calculated. In our tests of an earlier version of this method in GaN, emission peaks were 0.15 to 0.9 eV too low, or 4 to 26% of its gap.", "Where Co has a partly filled d or f shell, its levels are less sure, since r²SCAN misplaces such a shell.", "At a charge of +3 and +2, where it isn't stable, the last carriers may be the band's own, which only so small a cell holds near the defect. The size correction reaches 1.7 eV in the first supercell, so the energy at a charge of +3 is less sure.", "The chemical potentials rest on energies at 0 K in r²SCAN, by our DFT code, of the elements, the host and any competing phases, each relaxed within its symmetry and searched for lower magnetic states in small cells. Those phases were picked from lists of known and predicted crystals by earlier calculations and learned potentials' estimates, so one may have been missed. Unmeasured cells that seem to be only the host with a little of the guest weren't counted.", "The potentials depend on a compound of which our lists have no measured structure. If it isn't really so stable, the defect would usually cost less."], "on HSE06": ["Our DFT code then relaxed the perfect cell and five of the defect's structures in HSE06, on the same lattice. The perfect cell's atoms hardly moved. The valence-band top is the perfect cell's highest level, moved by HSE06's step from its k-point to the true top, and the gap of 2.3 eV is HSE06's by our DFT code.", "At each structure's end our DFT code searched for a lower electronic state, with the net spin free. The atoms were held in that search, so it can miss a state that is lower only once they have moved. For the states that count it found none more than 0.03 eV lower.", "With r²SCAN, VASP also relaxed the states that are stable or nearly so in a larger supercell, of 128 atoms whose images lie 15.4 Å apart, and corrected them likewise. That changed their energies by −0.01 eV at +1, +0.06 eV at 0 and +0.04 eV at −1. HSE06 wasn't run in that cell, and its energies at those charges are given the same changes. Any other charge takes the change of the nearest one that was repeated.", "As the Fermi level rises through the gap, the defect's charge goes from +1 to 0, then −1. (+1/0) lies 1.85 eV above the valence-band top and 0.41 eV below the conduction-band bottom. (0/−1) lies 2.23 eV above the valence-band top and 0.03 eV below the conduction-band bottom.", "Counting from the valence-band top, the study from r²SCAN's energies, in the same gap, has (+1/0) at 1.39 eV; (0/−1) at 1.68 eV.", "At a charge of +1, with two unpaired electrons and 91% of the atoms' spin on one Co, it has 4 Ga at 2.48 to 2.51 Å and 6 P at 2.68 to 2.74 Å. At a charge of 0, with one unpaired electron and 93% of the atoms' spin on one Co, it has 3 P at 2.23 to 2.34 Å and 3 Ga at 2.46 Å. At a charge of −1, it has 3 P at 2.21 to 2.28 Å and 3 Ga at 2.40 to 2.45 Å.", "In HSE06 some of the charge is in a band at a charge of +3, so that state is left out.", "The defect's own relaxation in HSE06 gained 0.03 eV at +2, 0.01 eV at +1, 0.02 eV at 0 and 0.01 eV at −1.", "At a charge of 0 the defect can capture a hole from the valence-band top, which frees 1.85 eV. The atoms then rearrange, by 13.1 amu^½ Å in mass-weighted distance, and give 0.54 eV to phonons, so the emission peaks at 1.31 eV. Of that relaxation, 0.05 eV is the correction for the cell's size, mostly for the ions' polarisation beyond it. The motion and its forces are only those within the cell. An atom moves by 1.5 Å or more, even to the nearest copy of the final structure. Any error in HSE06's gap passes into these energies. One pair of parabolas doesn't describe so long a move, so the phonons' energy, the Huang–Rhys factor and the barrier can't be trusted. This isn't the light of a transition within Co's own d or f shells, which wasn't calculated. This hybrid's light, as it's calculated here, wasn't checked against measurement.", "Where Co has a partly filled d or f shell, its levels are less sure, since its starting structures and spins come from semilocal functionals, and a hybrid too can misplace such a shell.", "The level (0/−1) lies so near the conduction-band bottom that the charge −1 may not be stable."], "on DD-RSH-CAM": ["Our DFT code then relaxed the perfect cell and seven of the defect's structures in DD-RSH-CAM, on the same lattice. The perfect cell's atoms hardly moved. The valence-band top is the perfect cell's highest level, moved by DD-RSH-CAM's step from its k-point to the true top, and the gap of 2.3 eV is DD-RSH-CAM's by our DFT code. DD-RSH-CAM's share of exact exchange falls from 100% at short range to 11% at long range, which is the inverse of the crystal's electronic permittivity, and is half way between at 0.4 Å.", "At each structure's end our DFT code searched for a lower electronic state, with the net spin free. The atoms were held in that search, so it can miss a state that is lower only once they have moved. At a charge of −1 it found a state 0.99 eV lower, with a net moment of 0.0 μB, which isn't counted, since a carrier is in a band or a wide orbital there, which gains too much by exchange with itself in so small a cell.", "At a charge of 0 the defect was also relaxed from the structure and spin that it has in HSE06, which gave no clearly lower state that it holds tightly. At a charge of −1 the defect was also relaxed from the structure and spin that it has in HSE06, which gave no clearly lower state that it holds tightly.", "With r²SCAN, VASP also relaxed the states that are stable or nearly so in a larger supercell, of 128 atoms whose images lie 15.4 Å apart, and corrected them likewise. That changed their energies by −0.01 eV at +1, +0.06 eV at 0 and +0.04 eV at −1. DD-RSH-CAM wasn't run in that cell, and its energies at those charges are given the same changes. Any other charge takes the change of the nearest one that was repeated.", "As the Fermi level rises through the gap, the defect's charge goes from +2 to +1, then 0. (+2/+1) lies 0.50 eV above the valence-band top and 1.81 eV below the conduction-band bottom. (+1/0) isn't settled: at a charge of 0, a further electron may well be held like the one before it, but this method can't show by how much. It isn't known whether the defect can turn negative.", "Counting from the valence-band top, the study from r²SCAN's energies, in HSE06's gap of 2.3 eV, has (+1/0) at 1.39 eV; (0/−1) at 1.68 eV. That puts (+1/0) 0.87 eV and (0/−1) 0.58 eV below HSE06's conduction-band bottom.", "At a charge of +2, with three unpaired electrons and 89% of the atoms' spin on one Co, it has 4 P at 2.39 to 2.43 Å and 6 Ga at 2.82 to 2.86 Å. At a charge of +1, with two unpaired electrons and 97% of the atoms' spin on one Co, it has 4 Ga at 2.50 Å and 6 P at 2.69 to 2.75 Å.", "In DD-RSH-CAM some of the charge is in a band at a charge of +3, so that state is left out.", "The defect's own relaxation in DD-RSH-CAM gained 0.10 eV at +2, 0.02 eV at +1, 0.37 eV at 0 and 0.05 eV at −1.", "At a charge of +2 the defect can capture an electron from the conduction-band bottom, which frees 1.81 eV. The atoms then rearrange, by 17.9 amu^½ Å in mass-weighted distance, and give 0.31 eV to phonons, so the emission peaks at 1.50 eV. Of that relaxation, 0.02 eV is the correction for the cell's size, mostly for the ions' polarisation beyond it. The motion and its forces are only those within the cell. An atom moves by 1.5 Å or more, even to the nearest copy of the final structure. Any error in DD-RSH-CAM's gap passes into these energies. One pair of parabolas doesn't describe so long a move, so the phonons' energy, the Huang–Rhys factor and the barrier can't be trusted. This isn't the light of a transition within Co's own d or f shells, which wasn't calculated. This hybrid's light, as it's calculated here, wasn't checked against measurement.", "Where Co has a partly filled d or f shell, its levels are less sure, since its starting structures and spins come from semilocal functionals, and a hybrid too can misplace such a shell.", "These further numbers aren't settled. By DD-RSH-CAM's own states, at +3, +2, +1, 0 and −1, (+1/0) lies 0.17 eV inside the conduction band. The energy of so spread an electron depends on the cell. At its one k-point, the perfect crystal's lowest empty level lies 0.43 eV above the conduction-band bottom, and the electron gains up to 0.19 eV by exchange with itself."]}, "run_times": ["HSE06 single point, with a search for lower states, in our DFT code (54 atoms): 11 s on one H100.", "HSE06 relaxation, with a search for lower states, in our DFT code (54 atoms): 16 s on one H100.", "HSE06 band edges of the host in our DFT code (2 atoms): 7 s on 16 vCPUs (AMD EPYC).", "HSE06 relaxation, with a search for lower states, in our DFT code, 5 runs (55 atoms): 734 to 4,659 s each on 8 vCPUs (Intel Xeon).", "DD-RSH-CAM single point, with a search for lower states, in our DFT code (54 atoms): 19 s on one H200.", "DD-RSH-CAM relaxation, with a search for lower states, in our DFT code (54 atoms): 13 s on one H100.", "DD-RSH-CAM band edges of the host in our DFT code (2 atoms): 9 s on 16 vCPUs (AMD EPYC).", "DD-RSH-CAM relaxation, with a search for lower states, in our DFT code, 8 runs (55 atoms): 1,979 to 11,697 s each on 8 vCPUs (Intel Xeon).", "HSE06 single point, with a search for lower states, in our DFT code (55 atoms): 1,990 s on 8 vCPUs (Intel Xeon).", "DD-RSH-CAM single point, with a search for lower states, in our DFT code (55 atoms): 1,535 s on 8 vCPUs (Intel Xeon).", "HSE06 single point of a reference in our DFT code (2 atoms): 239 s on 8 vCPUs (AMD EPYC).", "r²SCAN single point, with a search for lower states, in our DFT code, 4 runs (54 to 55 atoms): 47 to 149 s each on 8 vCPUs (AMD EPYC, Intel Xeon).", "r²SCAN single point of a reference in our DFT code (2 atoms): 28 s on 8 vCPUs (AMD EPYC).", "G₀W₀ of the host in our DFT code (2 atoms): 5 s on 16 vCPUs (AMD EPYC).", "G₀W₀ of a doped supercell in our DFT code (55 atoms): 46 s on 16 vCPUs (Intel Xeon)."]}